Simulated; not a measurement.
{"formula": "LaNiCuAl2", "space_group": "P4/nmm", "property": "electric field gradients and quadrupole couplings", "method": {"name": "r²SCAN", "program": "our DFT code", "known_error": "In our tests on 74 crystals, 83 quadrupole couplings of various elements lay typically 10% from the measured ones, and within 25% four times in five, though small ones can be far off."}, "notes": ["The gradients are for atoms at rest. Vzz is the tensor's principal value of largest size. A coupling is the size of eQVzz/h, for the isotope's tabulated quadrupole moment Q (Stone, IAEA, INDC(NDS)-0833, 2021). A site's number counts its element's sites in the structure's order.", "The gradient at Ni is less sure than the known error says. In our repeats of gradients over 0.3 × 10²¹ V/m² that passed our other checks, our DFT code's and VASP's sizes differed by over a quarter at 17 of 48 sites of Ni and 12 of 44 of Ir, against 4% of all others.", "At La, Ni, Al1 and Al2, a coarser mesh of k-points may change the gradient by up to a quarter, or by 0.04 × 10²¹ V/m² where it is small."], "caution": "Some of these results are doubtful; see the notes after them.", "structure": {"origin_choice": 2, "cell": {"a": 4.277, "c": 9.939}, "sites": [["La", "2c", 0.25, 0.25, 0.2497], ["Ni", "2c", 0.25, 0.25, 0.6266], ["Cu", "2a", 0.75, 0.25, 0], ["Al", "2b", 0.75, 0.25, 0.5], ["Al", "2c", 0.25, 0.25, 0.8716]], "relaxed_in": "r²SCAN", "starting_structure": "a calculated one from the Open Quantum Materials Database"}, "values": {"sites": {"La": {"Vzz_1e21_V_per_m2": 7.84, "asymmetry": 0.0, "isotope": "139La", "quadrupole_coupling_size_MHz": 39.1, "highest_NQR_line_MHz": 8.37}, "Ni": {"Vzz_1e21_V_per_m2": -0.04}, "Cu": {"Vzz_1e21_V_per_m2": 0.67, "asymmetry": 0.0, "Vzz_axis": "along c", "isotope": "63Cu", "quadrupole_coupling_size_MHz": 3.54, "highest_NQR_line_MHz": 1.77}, "Al1": {"Vzz_1e21_V_per_m2": -0.05, "asymmetry": 0.0, "isotope": "27Al", "quadrupole_coupling_size_MHz": 0.182, "highest_NQR_line_MHz": 0.055}, "Al2": {"Vzz_1e21_V_per_m2": -0.25, "asymmetry": 0.0, "isotope": "27Al", "quadrupole_coupling_size_MHz": 0.903, "highest_NQR_line_MHz": 0.271}}}, "ground_state": {"method": "r²SCAN", "program": "our DFT code", "energy_above_hull_meV_per_atom": 77, "magnetic_order": "none"}, "notes_on_the_results": {"notes": ["By Löwdin's projections, Cu's d orbitals hold 9.71 electrons, and dxy + dx²−y² − (dxz + dyz)/2 − dz² is +0.01, with z along the axis of Vzz. These counts move charge from anions to cations, so they compare only between sites with like neighbours, and to about 0.03 electron. A positive imbalance makes Vzz more positive, but uneven p orbitals, which aren't counted, often outweigh it.", "At Ni the asymmetry comes out as 0.00, and 61Ni's coupling and highest NQR line as 0.147 and 0.073 MHz. Only Vzz is given as a value, and it shows only that the gradient is near zero, since in a metal so small a one may be mostly the k-mesh's noise."]}, "run_times": {"this_property": ["Our DFT code, r²SCAN single point with electric field gradients (10 atoms, 2,250 k-points): 20 s on 16 vCPUs (AMD EPYC).", "Our DFT code, r²SCAN single point with electric field gradients (10 atoms, 1,024 k-points): 34 s on 4 vCPUs (AMD EPYC).", "Our DFT code, r²SCAN single point (10 atoms, 486 k-points): 27 s on 4 vCPUs (AMD EPYC).", "Together these used 9.4 vCPU-minutes."]}}